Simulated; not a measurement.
{"formula": "Ag4TeSe", "space_group": "C2/c", "property": "optical response and colour of a metal", "method": {"name": "r²SCAN", "program": "dft", "known_error": "In our tests on 21 metals, its reflectance near 633 nm missed the measured one by 4 percentage points in the median, but by 19 to 28 in copper, TiN and AuAl₂, and in an earlier test by 38 in VN."}, "notes": ["The spectrum is that of independent particles, without local fields or spin–orbit coupling. The free electrons' damping isn't calculated, but taken as 0.1 eV. The transitions between bands are smeared by 0.1 eV, and their lifetimes, which would smooth peaks and dips, are left out.", "A reflectance is a flat surface's at normal incidence, and the colour is that of its mirror reflection in daylight. They and ε are means over polarisations. The film is free-standing and has that mean ε, and the sunlight is AM1.5G. The sphere is far smaller than the wavelength, and a value for a range is a mean over photon energy.", "r²SCAN puts the filled d bands of Ag too high, so any transitions from them begin too low, in a true metal by some tenths of an eV.", "The remaining notes are on the crystal's structure and ground state.", "r²SCAN puts Cu's and Ag's filled d levels too high, so such a compound's gap is typically 0.6 to 1.1 eV too narrow, and can close."], "structure": {"cell": {"a": 16.04, "b": 4.993, "c": 7.491, "beta": 117.15}, "sites": [["Ag", "8f", 0.0731, 0.2039, 0.6721], ["Ag", "8f", 0.1896, 0.274, 0.2836], ["Te", "4e", 0, 0.2913, 0.25], ["Se", "4c", 0.25, 0.25, 0]], "relaxed_in": "r²SCAN", "starting_structure": "a calculated one from the Alexandria database"}, "values": {"unscreened_plasma_energy_of_free_electrons_eV": null, "polarisation_of_plasmon_and_onset": "none, as they are those of the mean ε", "lowest_plasmon_eV": null, "interband_onset_eV": null, "reflectance_percent": {"450 nm": 40, "550 nm": 38, "633 nm": 37, "650 nm": 37}, "permittivity_at_633_nm": {"ε1": 12, "ε2": 9.4}, "interband_ε2": {"0.5 eV": 6.8, "0.75 eV": 5.3, "1 eV": 6.5, "1.25 eV": 7.2, "1.5 eV": 7.6, "2 eV": 9.5, "3 eV": 12, "5 eV": 8.2}, "colour_CIELAB": {"L*": 68, "a*": 0, "b*": -2, "C*": 2}, "sunlight_absorbed_by_an_opaque_piece_percent": 63, "daylight_through_a_10_nm_film_percent": 37, "width_of_hyperbolic_range_eV": 0.0, "absorption_of_a_small_sphere_in_water_um2_per_um3": {"400 to 700 nm": 9.6, "700 to 1350 nm": 3.3}, "mean_interband_ε2_from_800_to_2500_nm": 6.5}, "ground_state": {"method": "r²SCAN", "program": "dft", "energy_above_hull_meV_per_atom": 49, "magnetic_order": "none"}, "notes_on_the_results": {"notes": ["In this method it is a semimetal, whose few free carriers depend on how the Fermi level is smeared. Their plasma energy comes out about 0.7 eV (0.8 at 54° from c, 0.7 along b and 0.6 at 27° from a), which is too rough to count as a value, and the plasmon gets none either.", "Up to 8 eV, the mean ε₂ of the transitions between bands has a local peak of 13 at 2.7 eV. It is already over 1 at 0.3 eV, the lowest energy that is looked at, so no onset is given.", "At 633 nm, depending on the polarisation, the reflectance runs from 34 to 43%, a contrast of 9 points.", "The absorption of a small sphere of it in water has no strong, clear peak between 0.5 and 5 eV, but rises to 49 μm² per μm³ by 5 eV. The sphere's plasmon needs ε₁ near −3.5 and a small ε₂.", "From 4.77 eV to 5.48 eV, ε₁ is negative for one polarisation and positive for another, and that is the widest of several such stretches. But to count as hyperbolic it has to be larger in size than ε₂ in both, and no such range is 0.05 eV wide. Within that stretch it comes nearest at 5.04 eV, where ε is −0.84 + 7.6i along b and 3.0 + 8.8i nearly perpendicular to the bc plane.", "The remaining notes are on the crystal's structure and ground state.", "Another structure of this formula, one from Alexandria in space group Amm2, lies 19 meV per atom below the crystal."]}, "run_times": {"this_property": ["r²SCAN single point with independent-particle optics (12 atoms, 243 k-points, 185 bands, k·p interpolation between the k-points): 53 s on 16 vCPUs (AMD EPYC)."]}}